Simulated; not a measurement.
{"formula": "NaIn2F7", "space_group": "Cmmm", "property": "refractive index and optical absorption", "method": {"name": "r²SCAN by independent particles, moved to HSE06's gap, without excitons, local fields, phonons or spin–orbit coupling", "program": "dft", "known_error": "In our tests on 54 crystals with direct gaps over 1.2 eV, it missed the refractive index measured below the gap by 3% on average, while Abbe numbers were about a quarter too high, and absorption near the edge was often only half the measured."}, "notes": ["The onsets rest on HSE06's gap, which is too narrow in such halides, and leave out excitons, which lower a real edge and so take back part of that error. In our tests on five, that gap lay from 1.5 eV under the measured edge of absorption to 0.3 above it.", "The remaining notes are on the crystal's structure and ground state.", "The gap of a halide in r²SCAN is typically 25 to 35% too narrow, by our tests."], "values": {"refractive_index_at_long_wavelengths": 1.44, "electronic_permittivity": 2.07, "refractive_index_at_589_nm": 1.45, "refractive_index_at_589_nm_by_polarisation": {"along a": 1.45, "along b": 1.45, "along c": 1.44}, "birefringence_at_long_wavelengths": 0.009, "birefringence_at_589_nm": 0.01, "abbe_number": 73, "onset_of_direct_absorption_at_1_per_μm_eV": 6.54, "onset_above_band_gap_eV": 0.5, "onset_of_direct_absorption_at_10_per_μm_eV": 7.49, "direct_absorption_at_589_nm_per_μm": 0, "efficiency_of_an_ideal_solar_cell_0.5_μm_thick_by_direct_absorption_percent": 0.0}, "structure": {"cell": {"a": 6.686, "b": 10.628, "c": 4.113}, "sites": [["Na", "2a", 0, 0, 0], ["In", "4j", 0, 0.3044, 0.5], ["F", "2c", 0.5, 0, 0.5], ["F", "4i", 0, 0.2868, 0], ["F", "8q", 0.1886, 0.1394, 0.5]], "relaxed_in": "r²SCAN", "starting_structure": "a calculated one from the Alexandria database"}, "ground_state": {"method": "r²SCAN", "program": "dft", "energy_above_hull_meV_per_atom": 51, "magnetic_order": "none"}, "notes_on_the_results": {"notes": ["Every transition is moved up by 1.38 eV, which makes the least direct gap 6.10 eV, as in HSE06. The band gap in HSE06 is 6.04 eV, and without phonons nothing is absorbed between the two.", "The transition across r²SCAN's least direct gap, at Γ, is weak: its Kane energy 2|p|²/m is 0.56 eV, as a mean over polarisations (1.7 along a, 0.00 along b and 0.00 along c). The first transition at that point whose mean Kane energy is 1 eV or more lies 0.48 eV higher.", "Direct absorption that is under 1 per μm, but can still matter in a thick piece, begins at the least direct gap of 6.10 eV.", "Some polarisation reaches 1 per μm at 6.13 eV, and at 7.42 eV all of them do, a spread of 1.29 eV. By axis, it is first reached at 6.13 eV along a, 6.59 eV along b and 7.42 eV along c.", "Up to 13 eV, the mean ε₂, smoothed by 0.1 eV, has peaks of 1.0 at 8.9 eV and 0.97 at 11.5 eV."]}, "run_times": {"this_property": ["HSE06 single point with band energies (10 atoms, 45 k-points, bands at 6 k-points): 9 s on 16 vCPUs (Intel Xeon).", "r²SCAN single point with independent-particle optics (10 atoms, 120 k-points, 60-point k-mesh for the optics, 74 bands, k·p interpolation between the k-points): 53 s on 4 vCPUs (Intel Xeon).", "r²SCAN single point with independent-particle optics (10 atoms, 120 k-points, 1 k-point for the optics, 20 empty bands): 16 s on 4 vCPUs (Intel Xeon).", "Together these used 7.0 vCPU-minutes."]}}